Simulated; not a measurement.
{"material": "amorphous TiO₂ on InAs", "family": "amorphous insulators on silicon, germanium and other cubic channels", "design": {"channel": "InAs", "host": "Ti", "guest": null, "share": 0.1, "nitrogen": 0}, "what": "one periodic stack of amorphous TiO₂ and InAs(001), with two interfaces", "formula": "In48Ti52As40O116", "method": "A stack is periodic, with two abrupt interfaces on InAs(001), and has no native oxide, interlayer, hydrogen or fixed charge. Both of the channel's faces end in In. The insulator has just enough extra anions to take the electrons of the faces' cut bonds. The insulator was melted and quenched between the faces by the learned potential PET-MAD, with every mass set to 25 u, under restraints that keep the channel whole, its back bonds free of anions, the anions apart and the film unpolarised. Then r²SCAN relaxed it for up to about eight steps at one k-point, with the channel's inner planes held, and lined up the two sides by the potentials at their atoms. The insulator's edges are medians over 6 cells of the glass alone, which PET-MAD quenched and r²SCAN relaxed. They are from PBE0 with 1/ε∞ of exact exchange, in one snapshot of PET-MAD's zero-point and 300 K vibrations. The channel's edges are HSE06's at r²SCAN's lattice, with the valence edge raised as spin–orbit coupling raises r²SCAN's. The code is our DFT code, but for the channel's lattice and spin–orbit shift and the glass's ε∞, which are VASP's.", "check_against_measurements": {"summary": "This method failed its check, against internal photoemission from one group on 12 channels and photoemission from seven groups on silicon. Between channels, a change in the insulator's conduction edge over the channel's valence edge was 0.68 eV off (root mean square), where 0.5 was allowed and predicting no change gives 0.70. A change of insulator was 0.69 eV off for electrons, against 0.64, and 0.87 for holes, against 0.92. Without silica, both were about twice as far off as predicting no change. Against internal photoemission, the conduction edges of insulators other than silica lay 0.5 eV too low on silicon, on average, and 0.5 eV too high on germanium. Barriers for holes were 0.7 eV too high on average, and Al₂O₃'s and HfO₂'s on silicon 0.9 to 2.3 eV too high. Nine of the alloy channels weren't compared, SiGe among them. The channel's gap, which the barrier for electrons subtracts, is unchecked, as are the density, the permittivity and the bonds.", "properties": {}}, "caveats": ["The potential feels no long-range field, and it sets where the ions near the interface end up, and so the interface's dipole. Melting eight pairs again in r²SCAN moved their mean barriers by up to 0.7 eV, and the standard errors leave that out.", "A stack has a gap if r²SCAN gives it over 0.3 eV at its one k-point. The others are averaged in, and the mean is unsound if they are the majority.", "By our own rule, a cell is partly crystallised if its cations' strongest Bragg peak is over half a perfect crystal's. Glassy ones have 0.15 to 0.4 of it, and some lie between.", "The hybrid's gaps of these glasses can miss those of real films by about 2 eV either way. Silica's is 9.9 eV against a measured 8.9 (Afanas'ev and Stesmans, 2000)."], "this_stack": {"electron_barrier_ev": 1.925, "hole_barrier_ev": 2.499, "r2scan_gap_at_one_k_point_ev": 1.278}, "mean_of_all_stacks": {"electron_barrier_ev": 1.914, "hole_barrier_ev": 2.511, "percent_with_a_gap": 100.0}, "partly_crystallised": false, "strongest_bragg_peak_of_the_cations": 0.24, "mean_atom_of_the_channel_faces": {"bonds_to_insulator_anions": 2.688, "bonds_to_insulator_cations": 0.625, "bonds_along_the_face": 0.0, "share_with_under_four_bonds": 0.0}, "largest_force_left_ev_angstrom": 0.105, "quench_ps": 15.0, "structure_from_learned_potential": {"lattice_angstrom": [[12.219, 0.0, 0.0], [0.0, 12.219, 0.0], [0.0, 0.0, 31.371]], "sites_fractional": [["In", 0.0363, 0.0038, 0.488], ["In", 0.261, 0.2538, 0.4814], ["In", 0.0009, 0.5108, 0.4821], ["In", 0.2256, 0.7501, 0.4937], ["In", 0.4942, 0.0108, 0.4982], ["In", 0.7558, 0.2999, 0.4894], ["In", 0.506, 0.4891, 0.4939], ["In", 0.7126, 0.7296, 0.4818], ["As", 0.124, 0.3767, 0.437], ["As", 0.392, 0.131, 0.4368], ["As", 0.13, 0.8715, 0.4334], ["As", 0.3718, 0.6264, 0.4459], ["As", 0.6269, 0.3901, 0.4334], ["As", 0.876, 0.1301, 0.4456], ["As", 0.6143, 0.8877, 0.4413], ["As", 0.871, 0.6359, 0.4376], ["In", 0.9949, 0.2452, 0.3907], ["In", 0.2589, 0.0065, 0.3895], ["In", 0.9992, 0.7526, 0.3873], ["In", 0.2571, 0.5068, 0.3915], ["In", 0.5078, 0.2566, 0.3875], ["In", 0.7543, 0.0049, 0.3929], ["In", 0.4928, 0.7493, 0.3929], ["In", 0.7561, 0.507, 0.3867], ["As", 0.125, 0.125, 0.3408], ["As", 0.375, 0.375, 0.3408], ["As", 0.125, 0.625, 0.3408], ["As", 0.375, 0.875, 0.3408], ["As", 0.625, 0.125, 0.3408], ["As", 0.875, 0.375, 0.3408], ["As", 0.625, 0.625, 0.3408], ["As", 0.875, 0.875, 0.3408], ["In", 0.0, 0.0, 0.2921], ["In", 0.25, 0.25, 0.2921], ["In", 0.0, 0.5, 0.2921], ["In", 0.25, 0.75, 0.2921], ["In", 0.5, 0.0, 0.2921], ["In", 0.75, 0.25, 0.2921], ["In", 0.5, 0.5, 0.2921], ["In", 0.75, 0.75, 0.2921], ["As", 0.125, 0.375, 0.2434], ["As", 0.375, 0.125, 0.2434], ["As", 0.125, 0.875, 0.2434], ["As", 0.375, 0.625, 0.2434], ["As", 0.625, 0.375, 0.2434], ["As", 0.875, 0.125, 0.2434], ["As", 0.625, 0.875, 0.2434], ["As", 0.875, 0.625, 0.2434], ["In", 0.0, 0.25, 0.1947], ["In", 0.25, 0.0, 0.1947], ["In", 0.0, 0.75, 0.1947], ["In", 0.25, 0.5, 0.1947], ["In", 0.5, 0.25, 0.1947], ["In", 0.75, 0.0, 0.1947], ["In", 0.5, 0.75, 0.1947], ["In", 0.75, 0.5, 0.1947], ["As", 0.125, 0.125, 0.1461], ["As", 0.375, 0.375, 0.1461], ["As", 0.125, 0.625, 0.1461], ["As", 0.375, 0.875, 0.1461], ["As", 0.625, 0.125, 0.1461], ["As", 0.875, 0.375, 0.1461], ["As", 0.625, 0.625, 0.1461], ["As", 0.875, 0.875, 0.1461], ["In", 0.0048, 0.997, 0.0956], ["In", 0.2475, 0.2518, 0.0969], ["In", 0.9989, 0.4997, 0.0968], ["In", 0.2459, 0.7527, 0.0956], ["In", 0.5045, 0.9929, 0.0971], ["In", 0.7538, 0.2473, 0.0963], ["In", 0.5026, 0.4972, 0.0967], ["In", 0.7443, 0.7522, 0.0953], ["As", 0.1072, 0.3599, 0.0492], ["As", 0.3754, 0.1211, 0.0498], ["As", 0.117, 0.8684, 0.0417], ["As", 0.3671, 0.6146, 0.05], ["As", 0.6274, 0.3711, 0.0452], ["As", 0.8783, 0.1208, 0.0465], ["As", 0.6011, 0.852, 0.0457], ["As", 0.8732, 0.6252, 0.0458], ["In", 0.9908, 0.2415, 0.9899], ["In", 0.2651, 0.9863, 0.9997], ["In", 0.9848, 0.7374, 0.9878], ["In", 0.2205, 0.5013, 0.0067], ["In", 0.5237, 0.2171, 0.0025], ["In", 0.7446, 0.9805, 0.0111], ["In", 0.4589, 0.7178, 0.9857], ["In", 0.7692, 0.4826, 0.9981], ["O", 0.994, 0.2572, 0.5855], ["O", 0.6095, 0.156, 0.6031], ["O", 0.5537, 0.3857, 0.7522], ["Ti", 0.2632, 0.3962, 0.8974], ["O", 0.1952, 0.2957, 0.5497], ["O", 0.4072, 0.1396, 0.638], ["Ti", 0.2547, 0.9762, 0.5402], ["Ti", 0.8244, 0.3433, 0.9193], ["O", 0.4431, 0.8389, 0.881], ["O", 0.6257, 0.6039, 0.5117], ["O", 0.0618, 0.5042, 0.7185], ["O", 0.8602, 0.0471, 0.8415], ["O", 0.605, 0.3491, 0.6142], ["O", 0.588, 0.3374, 0.5256], ["O", 0.6707, 0.0489, 0.783], ["O", 0.9709, 0.5078, 0.8847], ["O", 0.1764, 0.9598, 0.9325], ["Ti", 0.4102, 0.183, 0.7002], ["O", 0.2636, 0.1144, 0.6953], ["Ti", 0.605, 0.6495, 0.5714], ["O", 0.7036, 0.7691, 0.5477], ["O", 0.1595, 0.3706, 0.848], ["O", 0.7414, 0.4875, 0.9299], ["O", 0.341, 0.9319, 0.4985], ["Ti", 0.0772, 0.6173, 0.576], ["Ti", 0.9033, 0.7523, 0.6438], ["Ti", 0.4061, 0.386, 0.7585], ["Ti", 0.1858, 0.118, 0.917], ["Ti", 0.9312, 0.4817, 0.7475], ["Ti", 0.8024, 0.8613, 0.9194], ["Ti", 0.6887, 0.8947, 0.5795], ["Ti", 0.674, 0.1311, 0.7351], ["Ti", 0.7657, 0.6143, 0.7929], ["Ti", 0.7386, 0.9201, 0.6765], ["O", 0.5282, 0.6763, 0.6972], ["O", 0.2802, 0.2356, 0.8967], ["Ti", 0.3414, 0.6503, 0.5914], ["O", 0.1308, 0.6293, 0.9772], ["O", 0.6137, 0.3984, 0.8472], ["O", 0.0636, 0.001, 0.7259], ["Ti", 0.0842, 0.8714, 0.8972], ["Ti", 0.3315, 0.9069, 0.912], ["O", 0.4065, 0.8197, 0.7228], ["O", 0.8586, 0.8412, 0.6963], ["O", 0.7999, 0.8541, 0.6226], ["Ti", 0.1857, 0.7631, 0.6639], ["O", 0.2789, 0.7804, 0.8003], ["O", 0.0763, 0.7814, 0.7567], ["O", 0.4122, 0.4568, 0.8098], ["O", 0.6279, 0.4707, 0.6802], ["O", 0.226, 0.41, 0.9503], ["O", 0.5372, 0.0472, 0.8938], ["O", 0.3011, 0.023, 0.8654], ["O", 0.8356, 0.6291, 0.6601], ["Ti", 0.1094, 0.1712, 0.566], ["O", 0.6283, 0.8474, 0.7047], ["Ti", 0.3894, 0.6307, 0.691], ["O", 0.9681, 0.7067, 0.5932], ["Ti", 0.6521, 0.1224, 0.9225], ["O", 0.0387, 0.7815, 0.6724], ["Ti", 0.2103, 0.6545, 0.9265], ["O", 0.3735, 0.8653, 0.9663], ["O", 0.4565, 0.9914, 0.8006], ["O", 0.6666, 0.1744, 0.8523], ["O", 0.8356, 0.3282, 0.8599], ["O", 0.7207, 0.2561, 0.7687], ["O", 0.341, 0.0636, 0.9404], ["O", 0.6274, 0.958, 0.6328], ["O", 0.4081, 0.4342, 0.8948], ["O", 0.4071, 0.536, 0.6447], ["Ti", 0.7168, 0.2457, 0.634], ["O", 0.229, 0.388, 0.7601], ["O", 0.3473, 0.9822, 0.5869], ["Ti", 0.5003, 0.4171, 0.648], ["Ti", 0.2866, 0.0277, 0.6418], ["Ti", 0.4989, 0.4863, 0.8547], ["Ti", 0.3315, 0.0878, 0.8149], ["O", 0.775, 0.9973, 0.5535], ["O", 0.359, 0.5177, 0.7294], ["O", 0.7639, 0.0469, 0.7026], ["O", 0.8937, 0.9107, 0.7747], ["O", 0.645, 0.9164, 0.841], ["Ti", 0.8023, 0.9203, 0.8199], ["O", 0.3635, 0.7376, 0.6447], ["O", 0.1314, 0.162, 0.9659], ["O", 0.1774, 0.6866, 0.6142], ["O", 0.7601, 0.0157, 0.9176], ["O", 0.8238, 0.1387, 0.6257], ["Ti", 0.982, 0.8767, 0.7316], ["O", 0.3162, 0.7404, 0.5503], ["O", 0.6958, 0.26, 0.6898], ["O", 0.8301, 0.6895, 0.9284], ["O", 0.7258, 0.7664, 0.7837], ["Ti", 0.5269, 0.2637, 0.5688], ["O", 0.8866, 0.4077, 0.5147], ["Ti", 0.7177, 0.303, 0.8284], ["O", 0.8132, 0.3786, 0.6208], ["O", 0.9564, 0.9467, 0.9154], ["O", 0.7945, 0.2416, 0.5506], ["O", 0.4471, 0.1703, 0.8394], ["O", 0.5021, 0.2283, 0.9359], ["O", 0.5665, 0.6273, 0.8697], ["O", 0.3418, 0.6358, 0.9457], ["Ti", 0.2994, 0.3991, 0.5608], ["O", 0.0262, 0.6622, 0.839], ["O", 0.0929, 0.6324, 0.5174], ["O", 0.2042, 0.1694, 0.8013], ["O", 0.7873, 0.6131, 0.8512], ["O", 0.434, 0.9477, 0.6536], ["O", 0.3601, 0.3934, 0.508], ["O", 0.5649, 0.7615, 0.6114], ["O", 0.7092, 0.2631, 0.9302], ["O", 0.1672, 0.5867, 0.7941], ["O", 0.0724, 0.106, 0.8792], ["Ti", 0.9091, 0.373, 0.5733], ["Ti", 0.0809, 0.5052, 0.8438], ["Ti", 0.7571, 0.5047, 0.6512], ["O", 0.8939, 0.6173, 0.7622], ["O", 0.2174, 0.9077, 0.6604], ["Ti", 0.131, 0.3055, 0.7888], ["O", 0.4106, 0.351, 0.5948], ["O", 0.2321, 0.6609, 0.7049], ["O", 0.6883, 0.5621, 0.6025], ["O", 0.1406, 0.8864, 0.5327], ["Ti", 0.1335, 0.7509, 0.8069], ["O", 0.5077, 0.7755, 0.7978], ["O", 0.6321, 0.0918, 0.9799], ["Ti", 0.5632, 0.7902, 0.8582], ["O", 0.5995, 0.6386, 0.9625], ["O", 0.0921, 0.8699, 0.8408], ["O", 0.4665, 0.5829, 0.5652], ["O", 0.5562, 0.9526, 0.5575], ["Ti", 0.4172, 0.1539, 0.9007], ["O", 0.6638, 0.793, 0.9061], ["O", 0.196, 0.5481, 0.8836], ["O", 0.4613, 0.1415, 0.5458], ["O", 0.3817, 0.233, 0.7552], ["O", 0.5357, 0.114, 0.7133], ["O", 0.2329, 0.7909, 0.899], ["Ti", 0.5983, 0.7387, 0.7527], ["O", 0.0125, 0.4162, 0.7945], ["Ti", 0.5753, 0.0558, 0.8312], ["O", 0.9153, 0.206, 0.9264], ["Ti", 0.6822, 0.6286, 0.9168], ["Ti", 0.1944, 0.5361, 0.742], ["O", 0.7787, 0.448, 0.7821], ["O", 0.9906, 0.0766, 0.5466], ["O", 0.6358, 0.5964, 0.7622], ["Ti", 0.5008, 0.0376, 0.6065], ["O", 0.8523, 0.8264, 0.8612], ["O", 0.0319, 0.74, 0.9195], ["Ti", 0.1667, 0.0963, 0.743], ["Ti", 0.9167, 0.6478, 0.8803], ["Ti", 0.5075, 0.8204, 0.6624], ["O", 0.8374, 0.8592, 0.9763], ["O", 0.0036, 0.4867, 0.581], ["O", 0.8294, 0.4411, 0.7042], ["Ti", 0.6951, 0.3903, 0.7354], ["O", 0.0802, 0.2234, 0.7444], ["O", 0.8939, 0.3788, 0.9726], ["O", 0.1824, 0.1059, 0.5142], ["O", 0.2739, 0.9948, 0.7687], ["O", 0.242, 0.5304, 0.5741], ["Ti", 0.3764, 0.8678, 0.7742], ["Ti", 0.854, 0.1153, 0.5706], ["O", 0.4326, 0.3301, 0.6854], ["O", 0.1756, 0.0929, 0.6048], ["Ti", 0.9275, 0.0827, 0.8917]]}, "structure_after_r2scan": {"lattice_angstrom": [[12.219, 0.0, 0.0], [0.0, 12.219, 0.0], [0.0, 0.0, 31.371]], "sites_fractional": [["In", 0.0483, 0.9977, 0.4925], ["In", 0.2729, 0.2506, 0.4826], ["In", 0.0071, 0.5054, 0.4842], ["In", 0.23, 0.7498, 0.4931], ["In", 0.5072, 0.002, 0.4997], ["In", 0.7689, 0.2855, 0.4922], ["In", 0.5067, 0.5004, 0.4824], ["In", 0.7234, 0.7236, 0.4814], ["As", 0.1306, 0.3721, 0.4391], ["As", 0.4008, 0.1261, 0.4385], ["As", 0.133, 0.8726, 0.4335], ["As", 0.3695, 0.6318, 0.4422], ["As", 0.6381, 0.3814, 0.4348], ["As", 0.8833, 0.1246, 0.4483], ["As", 0.623, 0.8828, 0.4418], ["As", 0.8796, 0.6298, 0.4378], ["In", 0.9962, 0.2456, 0.3919], ["In", 0.2616, 0.0087, 0.3903], ["In", 0.0011, 0.7538, 0.3877], ["In", 0.2546, 0.5038, 0.3907], ["In", 0.5091, 0.2578, 0.3884], ["In", 0.7573, 0.0065, 0.3932], ["In", 0.4974, 0.7529, 0.3918], ["In", 0.7563, 0.5063, 0.3873], ["As", 0.125, 0.125, 0.3408], ["As", 0.375, 0.375, 0.3408], ["As", 0.125, 0.625, 0.3408], ["As", 0.375, 0.875, 0.3408], ["As", 0.625, 0.125, 0.3408], ["As", 0.875, 0.375, 0.3408], ["As", 0.625, 0.625, 0.3408], ["As", 0.875, 0.875, 0.3408], ["In", 0.0, 0.0, 0.2921], ["In", 0.25, 0.25, 0.2921], ["In", 0.0, 0.5, 0.2921], ["In", 0.25, 0.75, 0.2921], ["In", 0.5, 0.0, 0.2921], ["In", 0.75, 0.25, 0.2921], ["In", 0.5, 0.5, 0.2921], ["In", 0.75, 0.75, 0.2921], ["As", 0.125, 0.375, 0.2434], ["As", 0.375, 0.125, 0.2434], ["As", 0.125, 0.875, 0.2434], ["As", 0.375, 0.625, 0.2434], ["As", 0.625, 0.375, 0.2434], ["As", 0.875, 0.125, 0.2434], ["As", 0.625, 0.875, 0.2434], ["As", 0.875, 0.625, 0.2434], ["In", 0.0, 0.25, 0.1947], ["In", 0.25, 0.0, 0.1947], ["In", 0.0, 0.75, 0.1947], ["In", 0.25, 0.5, 0.1947], ["In", 0.5, 0.25, 0.1947], ["In", 0.75, 0.0, 0.1947], ["In", 0.5, 0.75, 0.1947], ["In", 0.75, 0.5, 0.1947], ["As", 0.125, 0.125, 0.1461], ["As", 0.375, 0.375, 0.1461], ["As", 0.125, 0.625, 0.1461], ["As", 0.375, 0.875, 0.1461], ["As", 0.625, 0.125, 0.1461], ["As", 0.875, 0.375, 0.1461], ["As", 0.625, 0.625, 0.1461], ["As", 0.875, 0.875, 0.1461], ["In", 0.004, 0.9975, 0.0958], ["In", 0.2434, 0.2552, 0.0983], ["In", 0.9969, 0.5011, 0.0971], ["In", 0.2462, 0.7531, 0.0961], ["In", 0.5056, 0.9923, 0.0964], ["In", 0.7534, 0.2472, 0.0961], ["In", 0.5017, 0.4993, 0.0977], ["In", 0.7457, 0.7505, 0.0949], ["As", 0.1074, 0.3642, 0.0494], ["As", 0.3682, 0.1221, 0.0534], ["As", 0.1176, 0.8685, 0.0433], ["As", 0.3708, 0.6191, 0.0508], ["As", 0.6292, 0.3789, 0.0474], ["As", 0.8796, 0.1219, 0.0467], ["As", 0.6059, 0.8533, 0.0443], ["As", 0.8767, 0.6262, 0.0461], ["In", 0.9895, 0.2479, 0.9915], ["In", 0.262, 0.9903, 0.0021], ["In", 0.9921, 0.7394, 0.9895], ["In", 0.223, 0.5071, 0.0085], ["In", 0.5113, 0.2301, 0.0103], ["In", 0.7539, 0.978, 0.0089], ["In", 0.4683, 0.7249, 0.9881], ["In", 0.7643, 0.4921, 0.9978], ["O", 0.0233, 0.2639, 0.5879], ["O", 0.6272, 0.1401, 0.6044], ["O", 0.5703, 0.3823, 0.7534], ["Ti", 0.2671, 0.4037, 0.8979], ["O", 0.2234, 0.2893, 0.5497], ["O", 0.4249, 0.1294, 0.6414], ["Ti", 0.2686, 0.9674, 0.5398], ["Ti", 0.8199, 0.3442, 0.9207], ["O", 0.4472, 0.85, 0.8875], ["O", 0.6293, 0.5987, 0.5093], ["O", 0.072, 0.516, 0.7205], ["O", 0.8517, 0.0523, 0.8481], ["O", 0.6255, 0.3344, 0.6136], ["O", 0.6155, 0.2953, 0.525], ["O", 0.6896, 0.0357, 0.7863], ["O", 0.9746, 0.5153, 0.885], ["O", 0.1754, 0.9664, 0.9351], ["Ti", 0.4266, 0.1782, 0.7027], ["O", 0.2798, 0.1113, 0.6983], ["Ti", 0.6176, 0.6377, 0.57], ["O", 0.7204, 0.7551, 0.5475], ["O", 0.1626, 0.3768, 0.8498], ["O", 0.7383, 0.484, 0.9298], ["O", 0.3534, 0.9226, 0.4981], ["Ti", 0.0925, 0.613, 0.5753], ["Ti", 0.9213, 0.7467, 0.6437], ["Ti", 0.4223, 0.3863, 0.7588], ["Ti", 0.1895, 0.1247, 0.9198], ["Ti", 0.9401, 0.4905, 0.7474], ["Ti", 0.8066, 0.8599, 0.9221], ["Ti", 0.7014, 0.8794, 0.5798], ["Ti", 0.6922, 0.1218, 0.7388], ["Ti", 0.7616, 0.6258, 0.7924], ["Ti", 0.7562, 0.9151, 0.6762], ["O", 0.5326, 0.677, 0.6986], ["O", 0.2828, 0.2427, 0.9012], ["Ti", 0.3506, 0.6491, 0.5901], ["O", 0.1402, 0.6373, 0.9774], ["O", 0.6224, 0.4145, 0.8491], ["O", 0.0758, 0.0048, 0.7291], ["Ti", 0.0833, 0.8759, 0.8993], ["Ti", 0.3317, 0.9142, 0.9161], ["O", 0.4481, 0.8383, 0.7321], ["O", 0.8795, 0.8407, 0.6967], ["O", 0.8172, 0.8485, 0.6227], ["Ti", 0.2011, 0.7596, 0.6644], ["O", 0.287, 0.788, 0.8027], ["O", 0.0828, 0.7851, 0.7584], ["O", 0.4223, 0.4609, 0.8093], ["O", 0.644, 0.4626, 0.6795], ["O", 0.2317, 0.4222, 0.9511], ["O", 0.5458, 0.0629, 0.8976], ["O", 0.3066, 0.031, 0.8692], ["O", 0.8506, 0.6229, 0.6586], ["Ti", 0.1293, 0.1701, 0.5693], ["O", 0.6499, 0.8367, 0.7034], ["Ti", 0.4021, 0.6182, 0.688], ["O", 0.9857, 0.7048, 0.5932], ["Ti", 0.6446, 0.1209, 0.9375], ["O", 0.0561, 0.7703, 0.6718], ["Ti", 0.2234, 0.658, 0.9277], ["O", 0.3715, 0.8713, 0.9707], ["O", 0.4665, 0.0059, 0.8053], ["O", 0.6622, 0.1952, 0.8407], ["O", 0.8362, 0.3314, 0.8617], ["O", 0.7434, 0.2522, 0.7665], ["O", 0.3418, 0.0691, 0.944], ["O", 0.64, 0.9439, 0.6336], ["O", 0.4128, 0.4378, 0.8948], ["O", 0.4228, 0.5226, 0.644], ["Ti", 0.7382, 0.2337, 0.6333], ["O", 0.2359, 0.3928, 0.7627], ["O", 0.3519, 0.9792, 0.5884], ["Ti", 0.5182, 0.4051, 0.646], ["Ti", 0.2996, 0.0256, 0.6437], ["Ti", 0.5033, 0.4948, 0.8553], ["Ti", 0.3372, 0.0982, 0.8188], ["O", 0.7856, 0.9835, 0.5524], ["O", 0.3689, 0.511, 0.7285], ["O", 0.7795, 0.0387, 0.7054], ["O", 0.9025, 0.9181, 0.7792], ["O", 0.6499, 0.9268, 0.8494], ["Ti", 0.7992, 0.9302, 0.8212], ["O", 0.38, 0.7309, 0.6442], ["O", 0.1316, 0.1676, 0.968], ["O", 0.1937, 0.6761, 0.6153], ["O", 0.7461, 0.0046, 0.936], ["O", 0.8407, 0.1189, 0.6276], ["Ti", 0.9889, 0.884, 0.7358], ["O", 0.3239, 0.7396, 0.5494], ["O", 0.7129, 0.2492, 0.6883], ["O", 0.8297, 0.6851, 0.9288], ["O", 0.726, 0.7774, 0.7856], ["Ti", 0.5467, 0.2468, 0.5694], ["O", 0.8949, 0.3993, 0.5158], ["Ti", 0.7264, 0.325, 0.8245], ["O", 0.8336, 0.3704, 0.6227], ["O", 0.9567, 0.9596, 0.9169], ["O", 0.8192, 0.2316, 0.5558], ["O", 0.448, 0.1824, 0.8447], ["O", 0.5002, 0.2323, 0.9436], ["O", 0.5672, 0.6353, 0.8736], ["O", 0.3558, 0.6432, 0.9462], ["Ti", 0.3244, 0.398, 0.5592], ["O", 0.0314, 0.6679, 0.8394], ["O", 0.103, 0.6296, 0.5168], ["O", 0.2124, 0.1787, 0.8035], ["O", 0.7901, 0.6188, 0.8496], ["O", 0.4484, 0.9356, 0.6524], ["O", 0.3819, 0.3919, 0.5061], ["O", 0.5879, 0.7498, 0.6114], ["O", 0.7105, 0.2535, 0.9321], ["O", 0.1785, 0.5936, 0.7958], ["O", 0.0806, 0.1164, 0.8791], ["Ti", 0.9249, 0.3656, 0.574], ["Ti", 0.085, 0.5129, 0.8446], ["Ti", 0.7728, 0.4978, 0.6497], ["O", 0.8905, 0.6226, 0.7612], ["O", 0.2326, 0.9044, 0.6635], ["Ti", 0.1364, 0.3117, 0.79], ["O", 0.4332, 0.3447, 0.5936], ["O", 0.2523, 0.6635, 0.7069], ["O", 0.7, 0.5467, 0.6008], ["O", 0.1494, 0.882, 0.5339], ["Ti", 0.1426, 0.7565, 0.8086], ["O", 0.5135, 0.7887, 0.8058], ["O", 0.6207, 0.1013, 0.9937], ["Ti", 0.567, 0.8006, 0.8637], ["O", 0.6094, 0.633, 0.9681], ["O", 0.0975, 0.8745, 0.8431], ["O", 0.477, 0.5816, 0.5664], ["O", 0.567, 0.9359, 0.5589], ["Ti", 0.4196, 0.163, 0.9048], ["O", 0.6648, 0.7929, 0.9124], ["O", 0.2036, 0.555, 0.8838], ["O", 0.474, 0.1228, 0.55], ["O", 0.3919, 0.2354, 0.7565], ["O", 0.5513, 0.1113, 0.7191], ["O", 0.2327, 0.7967, 0.9027], ["Ti", 0.5919, 0.7528, 0.7554], ["O", 0.0172, 0.4257, 0.7957], ["Ti", 0.5843, 0.0695, 0.8358], ["O", 0.9188, 0.2117, 0.9288], ["Ti", 0.6816, 0.6298, 0.919], ["Ti", 0.2067, 0.5404, 0.744], ["O", 0.7753, 0.4496, 0.7818], ["O", 0.0079, 0.0727, 0.5515], ["O", 0.6239, 0.6111, 0.7683], ["Ti", 0.5147, 0.027, 0.6067], ["O", 0.8506, 0.8317, 0.8645], ["O", 0.0258, 0.7475, 0.9203], ["Ti", 0.1791, 0.1015, 0.7449], ["Ti", 0.9176, 0.6542, 0.8798], ["Ti", 0.529, 0.8131, 0.6608], ["O", 0.8544, 0.8508, 0.9783], ["O", 0.0146, 0.4859, 0.5792], ["O", 0.8434, 0.4382, 0.705], ["Ti", 0.7104, 0.3792, 0.7326], ["O", 0.0906, 0.2271, 0.7455], ["O", 0.8874, 0.382, 0.9742], ["O", 0.197, 0.0987, 0.5173], ["O", 0.2835, 0.0018, 0.7733], ["O", 0.2573, 0.5254, 0.5721], ["Ti", 0.3902, 0.8799, 0.7806], ["Ti", 0.8667, 0.0969, 0.5722], ["O", 0.4535, 0.3226, 0.6856], ["O", 0.1872, 0.1006, 0.6122], ["Ti", 0.9391, 0.0944, 0.8925]]}, "definitions": "The barrier for holes is the channel's valence edge less the insulator's, and that for electrons is the insulator's conduction edge less the channel's. By our own rule, the glass's valence edge passes over one filled level for every 20 anions, which in oxides usually puts it 0.2 to 0.7 eV under the highest, and with nitrogen can put it further. Its conduction edge passes over up to as many empty levels that are spread over fewer than ten atoms.", "run_times": ["r²SCAN and HSE06 on the channel's crystal in our DFT code (8 atoms): 52 s on 16 vCPUs (AMD EPYC).", "melt, quench and vibrations of the glass with PET-MAD, 6 runs (105 atoms): 1,273 to 3,228 s each on 4 vCPUs (AMD EPYC, Intel Xeon).", "r²SCAN relaxation of the glass in our DFT code, 6 runs (105 atoms): 143 to 1,404 s each on 16 vCPUs (AMD EPYC, Intel Xeon).", "levels of the glass in our DFT code, once with HSE06 and twice with dielectric-dependent PBE0, 6 runs (105 atoms): 282 to 732 s each on 16 vCPUs (AMD EPYC).", "melt and quench of the insulator on the channel with PET-MAD, 10 runs (256 atoms): 581 to 4,197 s each on 16 vCPUs (AMD EPYC, Intel Xeon).", "r²SCAN relaxation of the stack in our DFT code, 10 runs (256 atoms): 304 to 1,620 s each on 16 vCPUs (AMD EPYC, Intel Xeon)."]}